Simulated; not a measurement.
{"formula": "CuP4Se4I", "space_group": "Cmce", "property": "refractive index and optical absorption", "method": {"name": "r²SCAN+rVV10 by independent particles, moved to HSE06's gap, without excitons, local fields, phonons or spin–orbit coupling", "program": "dft", "known_error": "In our tests on 54 crystals with direct gaps over 1.2 eV, it missed the refractive index measured below the gap by 3% on average, while Abbe numbers were about a quarter too high, and absorption near the edge was often only half the measured."}, "notes": ["Local fields would lower the index and the absorption most for light polarised perpendicular to its layers. In our tests on four layered semiconductors, that index less the one within the layers was 0.2 to 0.6 too high, so a large birefringence may be half the real one, and a small one many times too small or of the wrong sign. If p, d or f levels of I form a band edge, spin–orbit coupling mixes them, which can brighten a weak or forbidden transition, though not one that parity forbids, and can shrink the spread between polarisations.", "The onsets share the error of HSE06's gap. In our tests on 80 compounds of Cu or Ag, HSE06 missed the measured gap by 0.35 eV on average, and was usually too narrow.", "Coordinates of k are in the reciprocal axes of the conventional cell.", "The remaining notes are on the crystal's structure and ground state.", "r²SCAN+rVV10 puts Cu's and Ag's filled d levels too high, so such a compound's gap is typically 0.6 to 1.1 eV too narrow, and can close."], "caution": "Some of these results are doubtful; see the notes after them.", "values": {"refractive_index_at_long_wavelengths": 2.58, "electronic_permittivity": 6.67, "refractive_index_at_589_nm": 2.82, "refractive_index_at_589_nm_by_polarisation": {"along a": 3.03, "along b": 2.65, "along c": 2.76}, "birefringence_at_long_wavelengths": 0.299, "birefringence_at_589_nm": 0.381, "abbe_number": null, "onset_of_direct_absorption_at_1_per_μm_eV": 2.67, "onset_above_band_gap_eV": 0.19, "onset_of_direct_absorption_at_10_per_μm_eV": 3.06, "direct_absorption_at_589_nm_per_μm": 0, "efficiency_of_an_ideal_solar_cell_0.5_μm_thick_by_direct_absorption_percent": 9.1}, "structure": {"cell": {"a": 14.77, "b": 11.986, "c": 12.325}, "sites": [["Cu", "8d", 0.0972, 0, 0], ["P", "16g", 0.1085, 0.1476, 0.2586], ["P", "16g", 0.1819, 0.0363, 0.1454], ["Se", "8e", 0.25, 0.4059, 0.25], ["Se", "8f", 0, 0.0226, 0.3102], ["Se", "16g", 0.2028, 0.1492, 0.4061], ["I", "8f", 0, 0.1817, 0.9781]], "relaxed_in": "r²SCAN+rVV10", "starting_structure": "a calculated one from the Materials Project"}, "ground_state": {"method": "r²SCAN+rVV10", "program": "dft", "energy_above_hull_meV_per_atom": 0, "magnetic_order": "none"}, "notes_on_the_results": {"notes": ["Every transition is moved up by 0.66 eV, which makes the least direct gap 2.51 eV, as in HSE06. The band gap in HSE06 is 2.48 eV, and without phonons nothing is absorbed between the two.", "The transition across r²SCAN+rVV10's least direct gap, at the zone-boundary point k = (1, 0, 0), is forbidden or nearly so: its Kane energy 2|p|²/m is under 0.01 eV. The first transition at that point whose mean Kane energy is 1 eV or more lies 0.82 eV higher.", "Some polarisation reaches 1 per μm at 2.62 eV, and at 2.76 eV all of them do, a spread of 0.14 eV. By axis, it is first reached at 2.62 eV along a, 2.65 eV along b and 2.76 eV along c.", "Up to 10 eV, the mean ε₂, smoothed by 0.1 eV, has peaks of 9.1 at 5.0 eV, 7.8 at 6.6 eV and 7.5 at 7.9 eV.", "The mean index rises by 0.2624 from 656 to 486 nm, for an Abbe number of 6.9, which doesn't count, since the crystal absorbs at or near those wavelengths.", "Sunlight (AM1.5G) offers 6.5 mA/cm² above the band gap of 2.48 eV, of which a film 500 nm thick on a mirror, with no reflection at its front, absorbs 4.6. With only the radiative loss of a perfect absorber with that gap, a film's efficiency would be 9.1%.", "Spin–orbit coupling, which is left out, narrows the least direct gap by 0.09 eV, and may move the onsets by as much."]}, "run_times": {"this_property": ["HSE06 single point with band energies (40 atoms, 4 k-points, bands at 4 k-points): 44 s on 32 vCPUs (AMD EPYC).", "r²SCAN+rVV10 single point with independent-particle optics (40 atoms, 16 k-points, 8-point k-mesh for the optics, 434 bands, k·p interpolation between the k-points): 88 s on 16 vCPUs (AMD EPYC).", "r²SCAN+rVV10 single point with independent-particle optics (40 atoms, 16 k-points, 1 k-point for the optics, 72 empty bands): 74 s on 16 vCPUs (AMD EPYC).", "Together these used 67 vCPU-minutes."]}}